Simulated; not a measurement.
{"formula": "Y6PdBr10", "space_group": "P-1", "property": "lattice thermal conductivity", "of": {"temperature_K": 600}, "method": {"name": "the phonons' Boltzmann equation with three-phonon, four-phonon and isotope scattering, and wave-like tunnelling between branches, on forces from r²SCAN+rVV10", "program": "The DFT code, phono3py 4.13 and FourPhonon 1.3, with our own scripts for the force constants", "known_error": "In our test of r²SCAN near 300 K on 7 crystals with such strongly damped phonons, it was typically a factor of 1.4 from the measured value, and mostly too low."}, "notes": ["The crystal is taken as perfectly ordered, and any mixing of its elements on one kind of site, as in a solid solution, would usually lower the conductivity, and greatly if their masses differ widely.", "The conductivity is a mean over directions, for the perfect lattice as it is at 0 K, whether or not that survives to this temperature.", "The force constants were fitted to the forces in 142 randomly displaced supercells, with Born charges found by perturbation theory with r²SCAN.", "The strongest bonds set the cubic forces' share, which says little of a loosely held atom.", "The carriers' medians are weighted by the heat that each mode carries, and that of the free path needn't be the product of the other two. These medians follow whichever modes still carry the heat, so more scattering can raise them.", "Branches are counted from the lowest at each wavevector.", "The phonons' mesh has 441 wavevectors, and a listed mode's share of the heat is that of all its equivalent wavevectors together. The modes nearest Γ also stand for the longer waves that the mesh misses, so their shares, and those of the lowest frequencies, depend on the mesh. The four-phonon rates are sampled at random, so the lifetime and share of a mode that is scattered mostly that way can be far off.", "Tunnelling between branches is in the conductivity, and is left out of the shares of the heat and of the medians.", "An element's sites are numbered in the order in which the structure lists them.", "Wavevectors q are in the reciprocal axes of the conventional cell."], "caution": "Some of these results are doubtful; see the notes after them.", "values": {"conductivity_W_per_m_K": 0.49, "conductivity_by_axis_W_per_m_K": {"a": 0.58, "b": 0.51, "c": 0.48}, "principal_conductivities_W_per_m_K": [0.34, 0.53, 0.6], "isotopically_pure_conductivity_W_per_m_K": 0.49, "conductivity_in_100_nm_grains_W_per_m_K": 0.44, "conductivity_by_axis_within_one_100_nm_grain_W_per_m_K": {"a": 0.51, "b": 0.46, "c": 0.43}, "frequency_below_which_heat_is_carried_in_100_nm_grains_cm-1": {"50%": 24, "90%": 117}, "percent_of_heat_by_the_lowest_three_branches_in_100_nm_grains": 76, "lattice_thermal_diffusivity_mm2_per_s": 0.37, "isochoric_heat_capacity_MJ_per_m3_K": 1.33, "heat_carriers": {"median_free_path_nm": 13, "median_speed_km_per_s": 1.6, "median_lifetime_ps": 7.1, "percent_of_heat_capacity_that_carries_half_the_heat": 0.52}, "frequency_below_which_heat_is_carried_cm-1": {"50%": 23, "90%": 99}, "percent_of_heat_by_frequency_cm-1": {"0 to 20": 38, "20 to 40": 43, "40 to 60": 4, "60 to 80": 4, "80 to 100": 2, "100 to 120": 2, "120 to 140": 2, "140 to 160": 2, "over 160": 3}, "percent_of_heat_by_branch": {"1": 28, "2": 30, "3": 22, "4": 1, "5": 1, "6": 0, "7 to 51": 18}, "modes_that_carry_the_most_heat": [{"branch": 3, "at": "q = (0, 0, 1/7)", "equivalent_wavevectors": 2, "frequency_cm-1": 18, "speed_km_per_s": 3.3, "lifetime_ps": 14, "percent_of_heat": 2.9}, {"branch": 3, "at": "q = (0, 1/7, 0)", "equivalent_wavevectors": 2, "frequency_cm-1": 20, "speed_km_per_s": 3.3, "lifetime_ps": 11, "percent_of_heat": 2.4}, {"branch": 3, "at": "q = (1/9, 0, 0)", "equivalent_wavevectors": 2, "frequency_cm-1": 17, "speed_km_per_s": 3.0, "lifetime_ps": 13, "percent_of_heat": 2.3}, {"branch": 3, "at": "q = (0, 1/7, −1/7)", "equivalent_wavevectors": 2, "frequency_cm-1": 22, "speed_km_per_s": 3.1, "lifetime_ps": 11, "percent_of_heat": 2.1}, {"branch": 3, "at": "q = (1/9, −1/7, 0)", "equivalent_wavevectors": 2, "frequency_cm-1": 22, "speed_km_per_s": 3.2, "lifetime_ps": 9.6, "percent_of_heat": 2.0}, {"branch": 2, "at": "q = (1/9, 0, −1/7)", "equivalent_wavevectors": 2, "frequency_cm-1": 15, "speed_km_per_s": 2.2, "lifetime_ps": 18, "percent_of_heat": 1.8}, {"branch": 2, "at": "q = (1/9, −1/7, 0)", "equivalent_wavevectors": 2, "frequency_cm-1": 14, "speed_km_per_s": 2.1, "lifetime_ps": 18, "percent_of_heat": 1.7}, {"branch": 3, "at": "q = (1/9, −1/7, 1/7)", "equivalent_wavevectors": 2, "frequency_cm-1": 24, "speed_km_per_s": 2.9, "lifetime_ps": 11, "percent_of_heat": 1.6}], "heat_capacity_weighted_anharmonic_linewidth_percent_of_frequency": 7.0, "that_linewidth_without_four_phonon_scattering_percent": 3.9, "cubic_forces_at_classical_thermal_displacements_percent_of_harmonic": 29, "four_phonon_percent_of_heat_carrying_phonons_scattering": 22, "tunnelling_percent_of_conductivity": 34}, "structure": {"cell": {"a": 7.213, "b": 9.058, "c": 9.062, "alpha": 108.76, "beta": 97.17, "gamma": 106.13}, "sites": [["Y", "2i", 0.0227, 0.6912, 0.9009], ["Y", "2i", 0.1254, 0.0423, 0.7455], ["Y", "2i", 0.3742, 0.1437, 0.1847], ["Pd", "1a", 0, 0, 0], ["Br", "2i", 0.0898, 0.371, 0.8206], ["Br", "2i", 0.2016, 0.7288, 0.637], ["Br", "2i", 0.2673, 0.084, 0.4645], ["Br", "2i", 0.373, 0.4702, 0.2781], ["Br", "2i", 0.4479, 0.8182, 0.0881]], "relaxed_in": "r²SCAN+rVV10", "starting_structure": "a calculated one from the Materials Project"}, "ground_state": {"method": "r²SCAN+rVV10", "program": "dft", "energy_above_hull_meV_per_atom": 14, "magnetic_order": "none"}, "notes_on_the_results": {"notes": ["The direction of the lowest principal value lies 36° from the normal to a and c.", "The conductivity would be 24% higher without four-phonon scattering, and unchanged in the relaxation-time approximation.", "Our own correction for the longest sound waves, which phono3py's mesh samples poorly, gives 11% of the conductivity.", "The grains' walls are taken to scatter every phonon. The conductivity in grains includes 0.17 W/(m K) of tunnelling, which was calculated again with the walls' scattering added to the modes' widths. The values by axis within one grain include tunnelling.", "Tunnelling isn't calculated again for the mean values without four-phonon scattering and with one isotope of each element, but is held at 0.17 W/(m K).", "By the fitted force constants, the lowest optical mode at Γ is 39 cm⁻¹, with 97% of its kinetic energy on Br (43% on Br1 and 27% on Br4); and the lowest mode of the waves that double the cell, at q = (0, 0, 1/2), is 21 cm⁻¹, with 49% of its kinetic energy on Br (13% on Br1 and 13% on Br5) and 42% on Y (15% on Y1 and 14% on Y3). Under 40 cm⁻¹ the fit can be off by tens of cm⁻¹, and can hide a weak instability. A mode can be low because its atoms are heavy, so these shares needn't show which atom is held most loosely.", "At 600 K its phonons are strongly damped. Heat then also shifts their frequencies, which is left out, and can change the value by a third or more.", "A separate calculation of its harmonic spectrum, by frozen waves, found no imaginary mode at its own wavevectors.", "The remaining notes are on the crystal's structure and ground state.", "In r²SCAN+rVV10, a gap as narrow as this crystal's is often half the real one, or less."]}, "run_times": {"this_property": ["Drawing of randomly displaced supercells: 2 s on 4 vCPUs (AMD EPYC).", "r²SCAN+rVV10 single point, 146 runs: from 8 s (51 atoms, 4 k-points) to 81 s (85 atoms, 9 k-points) on 16 vCPUs, summing to 52 min.", "r²SCAN DFPT permittivity and Born charges with their ground state (17 atoms, 80 k-points, 150-point k-mesh for the density and further k-points of its own for the field's response): 9.7 min on 16 vCPUs (AMD EPYC).", "phono3py and FourPhonon, phonon Boltzmann transport with three-phonon scattering and randomly sampled four-phonon processes, after a fit of force constants to given forces (17 atoms, 441 three-phonon q-points): 11 min on 16 vCPUs (AMD EPYC).", "Together these used 19 vCPU-hours."]}}